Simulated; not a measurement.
{"formula": "VIrGa", "space_group": "P-62m", "property": "relaxed structure and formation energy", "method": {"name": "r²SCAN", "program": "dft", "known_error": "On magnetic metals in our tests, it missed measured formation enthalpies by 0.08 eV per atom and volumes by 2% on average. Its competing phases and elements may have used any of our builds. Put on one zero, their energies agreed within 0.13 meV per atom in nine of ten, but about one magnetic run in fifty ended in another state."}, "notes": ["A learned potential took the relaxation's first steps, and DFT finished it. No distortion of lower symmetry was looked for, except any that an order of spins or orbitals brings, so the crystal may be unstable against one.", "The values with spin–orbit coupling rest on a further run, with no atom moved and the spins started along c. All the others leave it out.", "The hull is built from a list of measured and predicted phases of these elements, in the same method. Most of those were relaxed by a learned potential and then loosely by DFT, which in a few left the potential's cell as it was.", "In our tests the cohesive energies of 22 transition metals missed by 0.4 eV per atom on average, and a compound carries its elements' errors in proportion.", "The states at the Fermi level are averaged over about 0.1 eV.", "A label such as Ir1 counts that element's sites, in the structure's order.", "The formation energy is relative to bcc V, fcc Ir and α-Ga.", "Our list of phases has no other structure of this formula, so none was compared."], "caution": "Some of these results are doubtful; see the notes after them.", "structure": {"cell": {"a": 7.208, "c": 2.814}, "sites": [["V", "3f", 0.365, 0, 0], ["Ir", "1a", 0, 0, 0], ["Ir", "2d", "1/3", "2/3", 0.5], ["Ga", "3g", 0.7015, 0, 0.5]], "relaxed_in": "r²SCAN", "before_relaxation": {"source": "a calculated one from the Open Quantum Materials Database", "space_group": "P-62m", "cell": {"a": 7.243, "c": 2.812}, "sites": [["V", "3f", 0.3661, 0, 0], ["Ir", "1a", 0, 0, 0], ["Ir", "2d", "1/3", "2/3", 0.5], ["Ga", "3g", 0.7011, 0, 0.5]]}}, "values": {"formation_energy_eV_per_atom": -0.539, "energy_above_hull_meV_per_atom": 2, "cohesive_energy_eV_per_atom": 5.42, "band_gap_eV": 0.0, "states_at_fermi_level_per_eV_per_atom": 0.32, "unenhanced_sommerfeld_coefficient_mJ_per_K2_per_mol_of_atoms": 0.74, "density_g_per_cm3": 12.31, "volume_Å3_per_atom": 14.07, "magnetic_order": "antiferromagnetic", "kind_of_order_is_decided_in_this_method": true, "net_moment_μB_per_formula_unit": 0.0, "formation_energy_with_spin_orbit_eV_per_atom": -0.533, "band_gap_with_spin_orbit_eV": 0.0, "states_at_fermi_level_with_spin_orbit_per_eV_per_atom": 0.32, "dimensions_of_bonding": 3, "is_polar": false, "nearest_neighbours_Å": {"Ir–Ga": 2.54, "V–Ir": 2.63}, "neighbours": {"V": "5 Ir (1 at 2.63 and 4 at 2.69 Å), 6 Ga (2 at 2.80 and 4 at 2.81 Å) and 2 V at 2.81 Å", "Ir1": "6 Ga at 2.57 Å, 3 V at 2.63 Å and 2 Ir at 2.81 Å", "Ir2": "3 Ga at 2.54 Å, 6 V at 2.69 Å and 2 Ir at 2.81 Å", "Ga": "4 Ir (2 at 2.54 and 2 at 2.57 Å), 6 V (2 at 2.80 and 4 at 2.81 Å) and 2 Ga at 2.81 Å [anticuboctahedron]"}, "lowest_mixture_of_other_formulas": [{"formula": "Ir3Ga5", "space_group": "P-4n2", "share_of_atoms": 0.533, "formation_energy_eV_per_atom": -0.517, "structure_is_from": "the Materials Project"}, {"formula": "V3Ir", "space_group": "Pm-3n", "share_of_atoms": 0.4, "formation_energy_eV_per_atom": -0.563, "structure_is_from": "the Materials Project"}, {"formula": "VIr", "space_group": "Cmmm", "share_of_atoms": 0.067, "formation_energy_eV_per_atom": -0.605, "structure_is_from": "the Materials Project"}], "energy_above_that_mixture_meV_per_atom": 2}, "notes_on_the_results": {"notes": ["Only some starts reach its moments, and DFT often gives such a metal moments that the real one lacks, so this one's may not be real."]}, "run_times": {"relaxation_and_ground_state": ["The learned potential PET-OMat, first guess at the structure, which DFT may not use (9 atoms): 6 s on 4 vCPUs (AMD EPYC).", "r²SCAN single point, 9 runs (9 atoms): from 12 s (648 k-points, light settings) to 37 s (504 k-points, spin-polarised, light settings) on 4 vCPUs (AMD EPYC), summing to 3.2 min.", "r²SCAN single point, 6 runs (spin-polarised): from 19 s (18 atoms, 252 k-points, light settings) to 55 s (18 atoms, 480 k-points) on 16 vCPUs, summing to 3.6 min.", "r²SCAN relaxation, 2 runs (9 atoms, 325 k-points, 5 steps): 17 to 21 s each on 4 vCPUs (AMD EPYC).", "r²SCAN relaxation (18 atoms, 135 k-points, spin-polarised, 5 steps): 38 s on 16 vCPUs (AMD EPYC).", "r²SCAN single point with band energies (18 atoms, 480 k-points, bands at 169 k-points, spin-polarised): 1.7 min on 16 vCPUs (AMD EPYC).", "r²SCAN single point with density of states (18 atoms, 75 k-points, 600-point k-mesh for the density of states, spin-polarised): 37 s on 16 vCPUs (AMD EPYC).", "r²SCAN+SOC single point with density of states (18 atoms, 75 k-points, 600-point k-mesh for the density of states): 79 s on 16 vCPUs (AMD EPYC).", "Together these used 2.4 vCPU-hours."]}}